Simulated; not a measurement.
{"series": "Knocking Hf, kicked with any ligands of its own, off bare monoclinic HfO₂(-111), along the normal, after a modification (4 in the cell, or 3.1 per nm²)", "what_changes": "the modifier, and with it the site", "about": "These values are gathered from the members' own records, and the series may have further members that aren't given here. A pair of members is compared in the methods that have both. The methods disagree on it if two put it in opposite orders, each by more than any stated margin, and it's otherwise too close to tell if one is within that margin. Signs are counted likewise. A percentage is null where the mean size is within the margin. Agreement between methods doesn't show that they're right.", "quantities": [{"quantity": "the least kick that takes it off, in eV", "methods_and_checks": ["Molecular dynamics in r²SCAN in VASP, on few k-points, with each threshold found to within 3%. Where surfaces are compared, each has one site, chosen for its few bonds to the host, and beside a foreign atom if any is. It needn't be the easiest site. A group's atoms all get the same velocity, and the threshold for a recoil of just one of them could be quite different. A sample was searched again in other functionals. Three thresholds in r²SCAN were checked against electron-beam damage. A threshold's largest part is the energy to free an atom, which was checked by 24 elements' cohesive energies, without zero-point or spin–orbit terms. In r²SCAN those are a mean of 0.36 eV (6%) off, and the differences between elements 0.51 eV (25%), of which 94% have the right sign. The three thresholds meet the marks that were set beforehand, and those differences miss theirs, of 20%. Neither check has a surface of this sort, so it's unchecked."], "members": [{"member": "O replaced by 2 Br: Hf from atom 96, with 7 bonds to Br and O", "note": "HfBr₂O leaves. Its own record lists doubts.", "r²SCAN": 17.4}, {"member": "O replaced by 2 Cl: Hf from atom 98, with 6 bonds to Cl and O", "note": "HfCl₂O leaves. It probably has to squeeze past another atom. Its own record lists doubts.", "r²SCAN": 21.6}, {"member": "O replaced by 2 F: Hf from atom 98, with 7 bonds to F and O", "note": "HfF₂O leaves. Its own record lists doubts.", "r²SCAN": 23.1}, {"member": "O replaced by S: Hf from atom 98, with 6 bonds to O and S", "note": "HfOS leaves. Its own record lists doubts.", "r²SCAN": 19.5}, {"member": "added HCl: HfCl from atom 90, with 5 bonds to O", "note": "HfClO₂ leaves. After a weaker kick it comes back while moving fast sideways, and might then bounce off. Its own record lists doubts.", "r²SCAN": 25.1}, {"member": "added HF: HfF from atom 103, with 5 bonds to O", "note": "HfFO₂ leaves. After a weaker kick it comes back while moving fast sideways, and might then bounce off. Its own record lists doubts.", "r²SCAN": 25.2}]}, {"quantity": "the frozen removal energy, in eV", "methods_and_checks": ["In VASP, on few k-points. The energy to take the kicked atoms far away with every atom frozen, theirs and the slab's, as single points on the r²SCAN structure. The slab and the free atoms are each neutral, and each the lowest that a few starting spins led to. The other methods start from r²SCAN's electronic states, and only rVV10 has long-range dispersion. Nothing relaxes, so it's more than a desorption energy. It can't be measured."], "members": [{"member": "O replaced by 2 Br: Hf from atom 96, with 7 bonds to Br and O", "note": "Its own record lists doubts.", "r²SCAN": 23.29, "r²SCAN+rVV10": 23.64, "PBEsol": 23.21, "RPBE": 20.78, "HSE06": 23.46}, {"member": "O replaced by 2 Cl: Hf from atom 98, with 6 bonds to Cl and O", "note": "Its own record lists doubts.", "r²SCAN": 23.28, "r²SCAN+rVV10": 23.62, "PBEsol": 23.25, "RPBE": 20.85, "HSE06": 23.5}, {"member": "O replaced by 2 F: Hf from atom 98, with 7 bonds to F and O", "note": "Its own record lists doubts.", "r²SCAN": 26.1, "r²SCAN+rVV10": 26.44, "PBEsol": 25.84, "RPBE": 23.42, "HSE06": 26.23}, {"member": "O replaced by S: Hf from atom 98, with 6 bonds to O and S", "note": "Its own record lists doubts.", "r²SCAN": 21.43, "r²SCAN+rVV10": 21.75, "PBEsol": 21.45, "RPBE": 19.26, "HSE06": 21.54}, {"member": "added HCl: HfCl from atom 90, with 5 bonds to O", "note": "Its own record lists doubts.", "r²SCAN": 20.14, "r²SCAN+rVV10": 20.6, "PBEsol": 20.0, "RPBE": 17.6, "HSE06": 20.15}, {"member": "added HF: HfF from atom 103, with 5 bonds to O", "note": "Its own record lists doubts.", "r²SCAN": 20.05, "r²SCAN+rVV10": 20.44, "PBEsol": 19.76, "RPBE": 17.49, "HSE06": 20.11}], "agreement": {"margin": 0.1, "all methods": {"on_each_member's_sign": {"agree": 6, "disagree": 0}, "on_each_pair's_order": {"agree": 13, "disagree": 0, "too_close_to_tell": 2}}, "r²SCAN+rVV10 against r²SCAN": {"on_each_member's_sign": {"agree": 6, "disagree": 0}, "on_each_pair's_order": {"agree": 13, "disagree": 0, "too_close_to_tell": 2}, "mean_difference": 0.367, "mean_absolute_difference_as_percent_of_the_mean_size": 1.6, "mean_absolute_difference_in_changes_between_members_as_percent_of_their_mean_size": 2.1}, "PBEsol against r²SCAN": {"on_each_member's_sign": {"agree": 6, "disagree": 0}, "on_each_pair's_order": {"agree": 13, "disagree": 0, "too_close_to_tell": 2}, "mean_difference": -0.13, "mean_absolute_difference_as_percent_of_the_mean_size": 0.6, "mean_absolute_difference_in_changes_between_members_as_percent_of_their_mean_size": 5.5}, "RPBE against r²SCAN": {"on_each_member's_sign": {"agree": 6, "disagree": 0}, "on_each_pair's_order": {"agree": 13, "disagree": 0, "too_close_to_tell": 2}, "mean_difference": -2.48, "mean_absolute_difference_as_percent_of_the_mean_size": 11.1, "mean_absolute_difference_in_changes_between_members_as_percent_of_their_mean_size": 7.1}, "HSE06 against r²SCAN": {"on_each_member's_sign": {"agree": 6, "disagree": 0}, "on_each_pair's_order": {"agree": 13, "disagree": 0, "too_close_to_tell": 2}, "mean_difference": 0.117, "mean_absolute_difference_as_percent_of_the_mean_size": 0.5, "mean_absolute_difference_in_changes_between_members_as_percent_of_their_mean_size": 3.4}}}]}